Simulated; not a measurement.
{"formula": "C12H9BrN2", "space_group": "P-1", "property": "refractive index and optical absorption", "method": {"name": "r²SCAN+rVV10 by independent particles, moved to HSE06's gap, without excitons, local fields, phonons or spin–orbit coupling", "program": "dft", "known_error": "In our tests on three crystals of molecules or rare-gas atoms the refractive index was 6 to 9% too high, partly because their relaxed cells are denser than the measured ones."}, "notes": ["Local fields, which are strong in a molecule or a molecular ion, would lower the index most along its bonds, and can halve the birefringence.", "The onsets rest on HSE06's gap, which is too narrow in such crystals, and leave out excitons, which lower a real edge and so take back much of that error, or reverse it. In our two tests, that gap lay 0.3 and 0.4 eV above the measured edge of absorption.", "Coordinates of k are in the reciprocal axes of the conventional cell."], "caution": "Some of these results are doubtful; see the notes after them.", "structure": {"cell": {"a": 5.605, "b": 7.591, "c": 12.115, "alpha": 74.08, "beta": 85.83, "gamma": 87.04}, "sites": [["C", "2i", 0.011, 0.2587, 0.2077], ["C", "2i", 0.0449, 0.7721, 0.9791], ["C", "2i", 0.0684, 0.2809, 0.3942], ["C", "2i", 0.0887, 0.2917, 0.0911], ["C", "2i", 0.0924, 0.7874, 0.3759], ["C", "2i", 0.13, 0.2961, 0.5844], ["C", "2i", 0.1532, 0.8093, 0.5667], ["C", "2i", 0.2096, 0.3314, 0.4712], ["C", "2i", 0.2054, 0.8373, 0.7474], ["C", "2i", 0.2306, 0.8404, 0.4489], ["C", "2i", 0.255, 0.8713, 0.9362], ["C", "2i", 0.3344, 0.9032, 0.8235], ["H", "2i", 0.0131, 0.2539, 0.9307], ["H", "2i", 0.1532, 0.8073, 0.2863], ["H", "2i", 0.2375, 0.3326, 0.6456], ["H", "2i", 0.2505, 0.3662, 0.0583], ["H", "2i", 0.2882, 0.3943, 0.2497], ["H", "2i", 0.3526, 0.9197, 0.9953], ["H", "2i", 0.3769, 0.3979, 0.4386], ["H", "2i", 0.3984, 0.9088, 0.4206], ["H", "2i", 0.4926, 0.9811, 0.7893], ["N", "2i", 0.1372, 0.3134, 0.2818], ["N", "2i", 0.2845, 0.8658, 0.6376], ["Br", "2i", 0.4575, 0.3987, 0.8152]], "relaxed_in": "r²SCAN+rVV10", "starting_structure": "a measured one from the Crystallography Open Database"}, "values": {"refractive_index_at_long_wavelengths": 2.04, "electronic_permittivity": 4.29, "refractive_index_at_589_nm": 2.63, "refractive_index_at_589_nm_by_polarisation": {"at 35° from b": 1.84, "at 38° from a": 2.25, "at 15° from c": 3.79}, "birefringence_at_long_wavelengths": 0.881, "birefringence_at_589_nm": 1.948, "abbe_number": null, "onset_of_direct_absorption_at_1_per_μm_eV": 2.07, "onset_above_band_gap_eV": 0.0, "onset_of_direct_absorption_at_10_per_μm_eV": 2.21, "direct_absorption_at_589_nm_per_μm": 2.8, "efficiency_of_an_ideal_solar_cell_0.5_μm_thick_by_direct_absorption_percent": 21.0}, "ground_state": {"method": "r²SCAN+rVV10", "program": "dft", "energy_above_hull_meV_per_atom": 219, "magnetic_order": "none"}, "notes_on_the_results": {"notes": ["Every transition is moved up by 0.65 eV, which makes the least direct gap 2.07 eV, as in HSE06. That is also its band gap.", "The transition across r²SCAN+rVV10's least direct gap, at the zone-boundary point k = (0, 0.5, 0), is weak: its Kane energy 2|p|²/m is 0.36 eV, as a mean over polarisations. The first transition at that point whose mean Kane energy is 1 eV or more lies 1.11 eV higher.", "Some polarisation reaches 1 per μm at 2.07 eV, and at 2.21 eV all of them do, a spread of 0.13 eV. The first polarisation lies at 24° from c and the last at 31° from b, 87° apart.", "Up to 9 eV, the mean ε₂, smoothed by 0.1 eV, has peaks of 3.0 at 2.3 eV, 4.0 at 3.3 eV and 4.7 at 4.9 eV.", "Light of 589 nm lies above the direct gap, so the index there is the real part of a complex one, which we haven't tested and which can change fast with the wavelength. The mean index doesn't rise from 656 nm to 486, where it is 2.30 and 1.96, so it has no Abbe number.", "The mean indices, the absorption, its onsets and the efficiency are from n and k averaged over the three principal polarisations, whose permittivities are the eigenvalues of the complex tensor. The electronic permittivity is the mean of those eigenvalues in the static limit, and so needn't be the mean index squared. At 589 nm the three polarisations have indices of 1.85, 2.25 and 3.78, and coefficients 4πk/λ of 0.54, 0.23 and 7.6 per μm. The onsets that are given for single polarisations are for linear ones, which needn't be these. Where the polarisations differ much, a real film or powder can be far from their mean, depending on its grains' size and orientation.", "Sunlight (AM1.5G) offers 13.0 mA/cm² above the band gap of 2.07 eV, of which a film 500 nm thick on a mirror, with no reflection at its front, absorbs 12.9. With only the radiative loss of a perfect absorber with that gap, a film's efficiency would be 21.0%.", "Spin–orbit coupling, which is left out, narrows the band gap by 0.08 eV, and may move the onsets by as much.", "The remaining notes are on the crystal's structure and ground state.", "Its volume ends 5% smaller than in the measured structure from which it began. The calculation leaves out thermal and zero-point expansion.", "In our tests on crystals of molecules, so narrow a gap in r²SCAN+rVV10 was typically 25 to 40% narrower than HSE06's, which may itself be too narrow."]}, "run_times": {"this_property": ["HSE06 single point with band energies (48 atoms, 36 k-points, bands at 7 k-points): 30 s on 32 vCPUs (AMD EPYC).", "r²SCAN+rVV10 single point with independent-particle optics (48 atoms, 36 k-points, 18-point k-mesh for the optics, 192 bands, k·p interpolation between the k-points): 42 s on 16 vCPUs (AMD EPYC).", "r²SCAN+rVV10 single point with independent-particle optics (48 atoms, 36 k-points, 1 k-point for the optics, 58 empty bands): 25 s on 16 vCPUs (AMD EPYC).", "Together these used 34 vCPU-minutes."]}}